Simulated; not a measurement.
{"material": "perovskite BaTiO₃ with 4 Ca for Ba and 4 Hf for Ti in 8 formula units, with its cations in a quasi-random order, stress-free", "wanted": "its permittivity, soft modes and gap, as a capacitor's dielectric", "series": ["perovskite ATiO₃ with 4 Ca for A and 4 Hf for Ti in 8 formula units, with its cations in a quasi-random order, stress-free: A changes", "perovskite BaTiO₃ with 4 M for Ba and 4 Hf for Ti in 8 formula units, with its cations in a quasi-random order, stress-free: M changes", "perovskite BaTiO₃ with 4 Ca for Ba and 4 M for Ti in 8 formula units, with its cations in a quasi-random order, stress-free: M changes", "perovskite BaTiO₃ with 4 Ca for Ba in 8 formula units, made neutral, with its cations in a quasi-random order, stress-free: what makes it neutral changes", "perovskite BaTiO₃ with n times 1 Ca for Ba and 1 Hf for Ti, with its cations in a quasi-random order, stress-free: the share changes"], "method": "Plane-wave PAW DFT in VASP 6.6.1 (a patched build, r10), at 0 K and without spin, in a neutral periodic cell, Ba₄Ca₄Ti₄Hf₄O₂₄. It has a cutoff of 600 eV, mostly the GW potentials, a correction for Pulay stress, and 8 k-points, moved a quarter of a step off Γ. Its cations' order is the one in that cell whose pair correlations are nearest to a random alloy's. The learned potential PET-MAD searched for distortions from 34 shaken starts, and PBEsol relaxed its lowest 3 minima and went on from the lowest. As the cell repeats, its added Ca and Hf atoms form an endless network of sites under 4 Å apart. Each functional relaxed the atoms and the lattice itself, and went on downhill wherever a vibration at Γ was unstable, alone or with a strain, whose stiffness was taken from the learned potential. So only distortions with this cell's period were tried. Force constants are by central differences: along all 117 directions in PBEsol, and along the soft and polar ones (24 in r²SCAN+rVV10 and 22 in the LDA) in the others, with PBEsol's between the rest. Optical permittivities and Born charges are by perturbation theory, which VASP doesn't have for meta-GGAs. So each permittivity that is labelled r²SCAN+rVV10 has that functional's structure and forces, but PBEsol's optical part and Born charges on that structure. For fields of 1 MV/cm, the atoms are relaxed at fixed strain under the field's forces on their zero-field Born charges, with the symmetry that the field leaves. Gaps are on a finer mesh through Γ. A hybrid's is for the r²SCAN+rVV10 structure, as PBEsol's gap there plus the hybrid's change from it on a coarse mesh. The dielectric-dependent hybrid is PBE0 with its share of exact exchange set to 1 over PBEsol's mean optical permittivity there.", "definitions": "Permittivities are relative and at fixed strain, for one domain with classical ions at 0 K, and have no part from moving walls, hopping defects or carriers. a, b and c are the conventional axes of the ideal perovskite structure, as this cell deforms them. Where it shears them, values along a, b and c are along the three perpendicular directions that lie nearest to them. A mean is a third of the trace. A numerical range is for every force constant being 0.1 eV/Å² stiffer or softer, and a permittivity is given as over a value where a direction that carries a dipole is too flat to resolve. The permittivity between two fields is the change in electric displacement over the change in field, each applied to the relaxed cell. An axis's soft mode is the lowest transverse vibration that gives at least a tenth of the ions' permittivity along it, or else the one that gives most. Where several give about a tenth, a slight change in the forces can change which that is. A negative frequency is an imaginary one. A polar distortion is one that allows a polarisation which the ions on their ideal sites wouldn't, and may be only a dopant's off-centring. Shifts are from the nearest ideal sites, less the anions' mean shift. Their polarisation has no part from the electrons, and includes that of the atoms that move around a dopant or vacancy, which isn't ferroelectricity. Space groups hold within 0.012 Å, and coordinations are Hoppe's effective ones. A cell's framework is the bonds of the cations on Ti's sites, up to 1.3 times each one's mean length. The cell counts as its phase while it keeps most of the ideal framework's bonds, gains few others, and keeps roughly its shape, so it may be tilted, distorted, or rebuilt around a dopant.", "known_errors": ["Against measurements, where the first method is judged by marks that were set beforehand. In these checks alone, a cell with any polar distortion counts as having a 1/ε of 0, since none of the measured crystals is ferroelectric.", "1/ε of titanates and KTaO₃ at room temperature, in r²SCAN+rVV10, PBEsol and the LDA: 5 values are off by a mean 46%, 61% and 32%, or with signs −43%, −61% and −12% (mark 20%). That misses. Scored again afterwards, with each polar cell's own permittivity: 5 values are off by a mean 36%, 42% and 32%, or with signs −33%, −41% and −12%.", "1/ε of rutile, titanates and BaZrO₃ under 50 K, in r²SCAN+rVV10, PBEsol and the LDA: 6 values are off by a mean 32%, 49% and 31%, or with signs −27%, −49% and −2.7% (mark 20%). That misses.", "1/ε between undoped oxides or their axes, in r²SCAN+rVV10, PBEsol and the LDA: 20 changes are off by 23%, 24% and 26% of their mean size (mark 50%); the sign is right in 20, 20 and 20 of 20 (mark 80%). That passes. Scored again afterwards, with each polar cell's own permittivity: 20 changes are off by 24%, 26% and 26% of their mean size; the sign is right in 20, 19 and 20 of 20.", "1/ε with doping or alloying, in rutile, perovskites and MgO, where Al in rutile has only a sign, in r²SCAN+rVV10, PBEsol and the LDA: 7 changes are off by 132%, 122% and 136% of their mean size (mark 50%); the sign is right in 8, 5 and 7 of 10 (mark 80%). That misses. Scored again afterwards, with each polar cell's own permittivity: 7 changes are off by 62%, 72% and 63% of their mean size; the sign is right in 8, 6 and 7 of 10.", "Whether a crystal, alloy or strained film is ferroelectric when cold, in r²SCAN+rVV10, PBEsol and the LDA: it's right in 17, 15 and 17 of 19 (mark 80%). That passes.", "SrTiO₃'s permittivity between ±1 MV/cm at room temperature, from a fit that is probably extrapolated, and which of two directions in rutile a field lowers more, in r²SCAN+rVV10, PBEsol and the LDA: 1 value is off by 39%, 54% and 17%, or with signs 39%, 54% and 17% (mark 30%); the sign is right in 1, 1 and 1 of 1 (mark 100%). That misses.", "Undoped oxides' soft modes at room temperature, in r²SCAN+rVV10, PBEsol and the LDA: 11 values are off by a mean 17%, 27% and 15%, or with signs −14%, −27% and −9% (mark 15%). That misses.", "Undoped oxides' lattice constants at room temperature, in r²SCAN+rVV10, PBEsol and the LDA: 12 values are off by a mean 0.2%, 0.3% and 1.2%, or with signs −0.2%, −0.3% and −1.2% (mark 0.5%). That passes.", "Undoped oxides' optical permittivity, which for the first method is PBEsol's on its structure, in r²SCAN+rVV10, PBEsol and the LDA: 7 values are off by a mean 15%, 16% and 15%, or with signs 15%, 16% and 15% (mark 10%). That misses.", "Undoped oxides' gaps, mostly optical ones, in HSE06, the dielectric-dependent hybrid, r²SCAN+rVV10, PBEsol and the LDA: 18 values are off by a mean 8%, 6%, 29%, 42% and 40%, or with signs −2.6%, 3.0%, −29%, −42% and −40% (mark 10%); 11 changes are off by 38%, 20%, 38%, 48% and 43% of their mean size (mark 50%); the sign is right in 10, 11, 10, 9 and 10 of 11 (mark 80%). That passes.", "A ferroelectric cell's permittivity is that of one frozen domain. So a dopant or strain that makes it more polar can lower it here, and yet raise it at room temperature, by bringing the Curie point nearer. No such permittivity has a check against measurements.", "A finer k-mesh moved a soft mode's force constant by up to 0.1 eV/Å² in rutile, anatase and SrTiO₃, which is about 3% of a permittivity of 100, and 30% of one of 1,000. Equivalent axes can differ by as much. Four cases were repeated whole on finer meshes, which moved their gaps by under 1%.", "In the first 63 repeats in Quantum ESPRESSO, with other potentials, PBEsol's 1/ε differed by a median 3%. Soft crystals differed more: KTaO₃'s permittivity was about 330 here and 2,500 there, and BaO's 109 and 75.", "A doped cell is one arrangement, and not an average over them. So the arrangement, and the cell's shape, can decide the sign of a change, and of a trend with the share.", "The learned potential slightly favours polar forms. Of the first 135 cells that were searched again from another seed, two ended lower, by 1 and 4 meV per formula unit. "], "doubts": ["Some of these results are doubtful; see the notes after them."], "static_permittivity_along_a_b_c": {"r²SCAN+rVV10": [49.0, 32.6, 115], "PBEsol": [51.0, 33.5, 145], "LDA": [46.8, 33.0, 180]}, "principal_static_permittivities": {"r²SCAN+rVV10": [32.4, 44.9, 120], "PBEsol": [32.9, 45.1, 151], "LDA": [32.2, 44.1, 184]}, "optical_permittivity_along_a_b_c": {"PBEsol on the r²SCAN+rVV10 structure": [5.19, 5.01, 5.22], "PBEsol": [5.18, 4.99, 5.2], "LDA": [5.25, 5.07, 5.28]}, "along c (the most polarisable axis in PBEsol)": {"static_permittivity's_numerical_range": {"r²SCAN+rVV10": [99.4, 142], "PBEsol": [111, 252], "LDA": [142, 270]}, "permittivity_between_fields_of_±1_MV_per_cm": {"r²SCAN+rVV10": 115, "PBEsol": 131, "LDA": 114}, "polarisation_gained_in_each_field_uC_per_cm2": {"r²SCAN+rVV10": [6.56, 13.57], "PBEsol": [7.31, 15.77], "LDA": [9.06, 11.01]}, "energy_stored_in_each_field_J_per_cm3": {"r²SCAN+rVV10": [2.93, 3.88], "PBEsol": [3.04, 4.29], "LDA": [3.7, 4.48]}}, "soft_mode_along_a_b_c_per_cm": {"r²SCAN+rVV10": [82, 102, 55], "PBEsol": [40, 104, 40], "LDA": [82, 166, 44]}, "its_share_of_the_ions'_permittivity": {"r²SCAN+rVV10": [0.1, 0.09, 0.54], "PBEsol": [0.1, 0.09, 0.64], "LDA": [0.1, 0.09, 0.64]}, "the_cell's_lowest_and_highest_optical_vibration_per_cm": {"PBEsol": [40, 823]}, "gap_eV": {"r²SCAN+rVV10": 2.98, "PBEsol": 2.6, "LDA": 2.54, "HSE06": 4.14, "dielectric-dependent hybrid": 4.38}, "dielectric-dependent_hybrid's_share_of_exact_exchange": 0.195, "space_group": {"r²SCAN+rVV10": "P1, with a polar distortion", "PBEsol": "P1, with a polar distortion", "LDA": "P1, with a polar distortion"}, "a_b_c_A": {"r²SCAN+rVV10": [4.0, 4.055, 3.979], "PBEsol": [3.993, 4.054, 3.969], "LDA": [3.959, 4.01, 3.932]}, "angles_deg": {"r²SCAN+rVV10": [90.0, 90.1, 90.0], "PBEsol": [90.0, 90.1, 90.0], "LDA": [90.0, 90.1, 90.0]}, "volume_per_formula_unit_A3": {"r²SCAN+rVV10": 64.54, "PBEsol": 64.24, "LDA": 62.42}, "mean_polar_shift_of_Ti_along_a_b_c_A": {"r²SCAN+rVV10": [-0.059, 0.193, 0.053], "PBEsol": [-0.064, 0.201, 0.059], "LDA": [-0.059, 0.188, 0.036]}, "mean_angle_at_the_anions_that_join_octahedra_deg": {"r²SCAN+rVV10": 160.4, "PBEsol": 159.5, "LDA": 159.0}, "what_explains_them_in_r²SCAN+rVV10": {"by_element": {"Ba": {"mean_bond_A": 2.81, "shortest_bond_A": 2.622, "coordination": 10.5, "largest_shift_A": 0.15, "mean_PBEsol_born_charge_along_a_b_c_e": [2.72, 2.84, 2.7]}, "Ca": {"mean_bond_A": 2.54, "shortest_bond_A": 2.36, "coordination": 7.6, "largest_shift_A": 0.57, "mean_PBEsol_born_charge_along_a_b_c_e": [2.59, 2.49, 2.57]}, "Ti": {"mean_bond_A": 1.939, "shortest_bond_A": 1.795, "coordination": 5.1, "largest_shift_A": 0.26, "mean_PBEsol_born_charge_along_a_b_c_e": [5.92, 5.26, 6.12]}, "Hf": {"mean_bond_A": 2.069, "shortest_bond_A": 2.003, "coordination": 5.9, "largest_shift_A": 0.13, "mean_PBEsol_born_charge_along_a_b_c_e": [6.03, 5.79, 6.02]}, "O": {"largest_shift_A": 0.54, "mean_PBEsol_born_charge_along_a_b_c_e": [-2.88, -2.73, -2.9]}}, "framework's_bonds": {"ideal": 48, "lost": 0, "new": 0}, "valence_edge": {"over_the_mean_potential_at_the_oxygen_cores_eV": 121.89, "elements'_shares": {"O": 0.97}}, "conduction_edge": {"over_the_mean_potential_at_the_oxygen_cores_eV": 124.88, "elements'_shares": {"Ti": 0.84, "Hf": 0.07, "O": 0.07}}}, "changes": {"from": "perovskite BaTiO₃, stress-free", "1000 over the mean static permittivity": {"r²SCAN+rVV10": -5.3, "PBEsol": -4.8, "LDA": 0.3, "methods_agree_on_the_sign": "too close to tell"}, "the permittivity between fields of ±1 MV/cm along the most polarisable axis": {"r²SCAN+rVV10": 61.6, "PBEsol": 64.6, "LDA": -145.0, "methods_agree_on_the_sign": "no"}, "the gap, in eV": {"r²SCAN+rVV10": 0.23, "PBEsol": 0.28, "LDA": 0.41, "HSE06": 0.27, "dielectric-dependent hybrid": 0.5, "methods_agree_on_the_sign": "yes"}}, "r²SCAN+rVV10_structure": {"cell_A": [[8.001, -0.001, -0.007], [-0.001, 8.11, 0.002], [-0.007, 0.002, 7.958]], "fractional_positions": {"Ba": "0.0027 0.0113 0.0010; 0.0081 0.0059 0.4999; 0.0022 0.4985 0.0004; 0.4975 0.0010 0.5007", "Ca": "0.0021 0.5420 0.5025; 0.4971 0.0625 0.0056; 0.4915 0.4931 0.0051; 0.4602 0.4956 0.5044", "Ti": "0.2399 0.2615 0.2598; 0.2481 0.2725 0.7491; 0.2563 0.7608 0.7555; 0.7376 0.2702 0.2574", "Hf": "0.2577 0.7516 0.2452; 0.7491 0.2575 0.7446; 0.7423 0.7513 0.2462; 0.7408 0.7453 0.7517", "O": "0.2694 0.2730 0.9962; 0.0116 0.2288 0.2445; 0.2867 0.0026 0.2234; 0.2593 0.2327 0.4977; 0.0108 0.2260 0.7539; 0.2845 0.9855 0.7767; 0.2829 0.7040 0.9921; 0.0018 0.7616 0.2268; 0.2232 0.4899 0.2813; 0.2291 0.7563 0.5062; 0.0101 0.7630 0.7724; 0.2209 0.4898 0.7158; 0.7344 0.2805 0.0057; 0.5042 0.2893 0.2528; 0.7124 0.9986 0.2115; 0.7491 0.2138 0.4898; 0.4936 0.2857 0.7432; 0.7154 0.9986 0.7863; 0.7153 0.6865 0.9995; 0.5000 0.6909 0.2880; 0.7909 0.4876 0.2886; 0.7789 0.7747 0.4993; 0.4912 0.7023 0.7144; 0.7911 0.4980 0.7051"}}, "notes_on_the_results": {"doubts": ["In PBEsol and the LDA a vibration that carries a dipole is so soft that the static permittivity along c (the most polarisable axis in PBEsol) is uncertain by more than 20%.", "In r²SCAN+rVV10 and PBEsol a field of 1 MV/cm seems to switch the cell to another polarisation or form, which may even lie slightly lower, so the permittivity between the fields includes that jump, and may not be reversible.", "In r²SCAN+rVV10, PBEsol and the LDA the cell is polar, so its permittivity may be a frozen ferroelectric's, and far from that at room temperature."]}, "run_times": ["a search with the learned potential PET-MAD, 3 runs (20 to 40 atoms): 56 to 213 s each on 16 vCPUs (AMD EPYC, Intel Xeon).", "PBEsol relaxation in VASP, 4 runs (40 atoms): 317 to 813 s each on 32 vCPUs (AMD EPYC, Intel Xeon).", "PBEsol forces on displaced atoms in VASP, 13 runs (40 atoms): 1,798 to 3,992 s each on 32 vCPUs (AMD EPYC, Intel Xeon).", "r²SCAN+rVV10 relaxation in VASP (40 atoms): 1,536 s on 32 vCPUs (AMD EPYC).", "PBEsol permittivity and Born charges by perturbation theory in VASP, 2 runs (40 atoms): 1,158 to 1,610 s each on 32 vCPUs (AMD EPYC).", "r²SCAN+rVV10 forces on displaced atoms in VASP, 11 runs (40 atoms): 767 to 1,980 s each on 32 vCPUs (AMD EPYC, Intel Xeon).", "r²SCAN+rVV10 relaxation under constant forces in VASP, 5 runs (40 atoms): 1,258 to 2,101 s each on 32 vCPUs (AMD EPYC, Intel Xeon).", "r²SCAN+rVV10 levels on a fine mesh in VASP (40 atoms): 949 s on 32 vCPUs (Intel Xeon).", "PBEsol relaxation under constant forces in VASP, 3 runs (40 atoms): 245 to 1,252 s each on 32 vCPUs (AMD EPYC, Intel Xeon).", "PBEsol levels on a fine mesh in VASP, 2 runs (40 atoms): 398 to 451 s each on 32 vCPUs (Intel Xeon).", "LDA relaxation in VASP (40 atoms): 570 s on 32 vCPUs (AMD EPYC).", "LDA forces on displaced atoms in VASP, 4 runs (40 atoms): 188 to 2,008 s each on 32 vCPUs (AMD EPYC, Intel Xeon).", "LDA permittivity and Born charges by perturbation theory in VASP (40 atoms): 1,358 s on 32 vCPUs (AMD EPYC).", "LDA relaxation under constant forces in VASP, 2 runs (40 atoms): 644 to 1,002 s each on 32 vCPUs (AMD EPYC).", "LDA levels on a fine mesh in VASP (40 atoms): 733 s on 32 vCPUs (AMD EPYC).", "HSE06 single point in VASP, 3 runs (20 to 40 atoms): 391 to 1,490 s each on 32 vCPUs (AMD EPYC).", "dielectric-dependent hybrid single point in VASP (40 atoms): 1,633 s on 32 vCPUs (Intel Xeon).", "PBEsol relaxation in VASP, 6 runs (20 atoms): 111 to 265 s each on 16 vCPUs (AMD EPYC, Intel Xeon).", "PBEsol forces on displaced atoms in VASP, 4 runs (20 atoms): 459 to 845 s each on 16 vCPUs (AMD EPYC, Intel Xeon).", "r²SCAN+rVV10 relaxation in VASP, 2 runs (20 atoms): 628 to 703 s each on 16 vCPUs (AMD EPYC).", "PBEsol permittivity and Born charges by perturbation theory in VASP, 2 runs (20 atoms): 519 to 1,120 s each on 16 vCPUs (AMD EPYC, Intel Xeon).", "r²SCAN+rVV10 forces on displaced atoms in VASP, 4 runs (20 atoms): 689 to 859 s each on 16 vCPUs (AMD EPYC).", "LDA relaxation in VASP, 2 runs (20 atoms): 174 to 231 s each on 16 vCPUs (AMD EPYC, Intel Xeon).", "LDA forces on displaced atoms in VASP, 3 runs (20 atoms): 153 to 547 s each on 16 vCPUs (AMD EPYC).", "PBEsol levels on a fine mesh in VASP, 2 runs (20 atoms): 204 to 291 s each on 16 vCPUs (AMD EPYC)."]}